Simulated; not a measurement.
{"material": "amorphous Sn₄₀Ga₂₇In₂₄Zn₉ oxide", "family": "amorphous oxide semiconductors", "design": {"base": "Sn", "second": "Ga", "second_percent": 27, "third": "In", "third_percent": 24, "fourth": "Zn", "fourth_percent": 9}, "nominal_atomic_percent": {"Ga": 10.17, "In": 9.04, "O": 62.34, "Sn": 15.07, "Zn": 3.39}, "method": "One cell of this glass, which learned potentials quenched from the melt and DFT then relaxed. One cell's values scatter about the glass's. Springs kept the hot anions from pairing. So fast a quench leaves more disorder than a real glass has, and the composition may really crystallise or unmix. VASP then calculated the cells in r²SCAN+rVV10 at one k-point, without spin. A cell counts as relaxed if no force is over 0.15 eV/Å. A learned potential proposes how the ions follow a strain or a field, and directions in which it slides are pinned. That can leave one cell's modulus a fifth too high. The moduli are Voigt's averages, an upper bound. Neighbours are counted within 1.32 times the cation's usual distance to its three nearest anions, and their means are over the cations. The mean bond length averages each kind of bond's median. The formation energy is from the elements' crystals and molecules, whose runs had their own cutoff and k-meshes, with no correction. The electrons' responses are plain r²SCAN's. ε∞ is from our DFT code, by perturbation theory on a 3×3×3 mesh, with the cells as VASP had relaxed them. The ions' part of κ is VASP's, with Born charges from a finite field at one k-point. The spectrum is VASP's, of independent electrons on a 3×3×3 mesh, with the empty bands raised by HSE06's shift. Tauc's line is fitted where α is 30,000 to 200,000 per cm, and no gap is given where it ends well below the cells' lowest transitions. The index is at 633 nm, from our DFT code's ε∞, with that spectrum's dispersion.", "check_against_measurements": {"summary": "Against measurements on dense films and bulk glasses of oxides and oxynitrides, this method's mean error, and its root-mean-square error in a change, were: density 1% low and 5% (45 cases); Young's modulus 18% low and 21% (29 cases); index 1% high and 3% (34 cases); dielectric constant κ 3% low and 37% (76 cases); Tauc gap 13% low and 23% (31 cases, and 1 with no value). Over amorphous materials of all sorts, they were 1% high and 2% for 50 bond lengths, and 1% high and 13% for 53 coordination numbers. No formation energy or thermal conductivity was compared. Those cases had ε∞ from VASP's finite field at one k-point, so the index and κ with our DFT code's ε∞ haven't been compared with measurements.", "properties": {"density": {"bar": "met", "least_change_taken_as_resolved": "12%"}, "Young's modulus": {"bar": "missed, with an error in a change of 21% (23% among films), against a bar of 11% and 64% for predicting no change", "least_change_taken_as_resolved": "26%"}, "refractive index": {"bar": "missed, with an error in a change of 4.1% among films, against a bar of 3.5% and 19% for predicting no change", "least_change_taken_as_resolved": "7%"}, "dielectric constant κ": {"bar": "missed, with an error in a change of 37% (45% among films), against a bar of 15% and 90% for predicting no change", "least_change_taken_as_resolved": "57%"}, "mean bond length": {"bar": "missed, with an error in a change of 2.7% among films, against a bar of 2% and 22% for predicting no change", "least_change_taken_as_resolved": "4%"}, "mean coordination number": {"bar": "missed, with an error in a change of 13% (15% among films), against a bar of 10% and 69% for predicting no change", "least_change_taken_as_resolved": "17%"}}}, "atoms_in_the_cell": {"Ga": 11, "In": 9, "O": 63, "Sn": 15, "Zn": 3}, "density_g_per_cm3": 6.163, "youngs_modulus_gpa": 119.492, "mean_coordination": 5.368, "mean_bond_length_angstrom": 2.048, "formation_energy_ev_per_atom": -1.788, "static_dielectric_constant": 12.401, "refractive_index": 2.09, "bulk_modulus_gpa": 107.861, "shear_modulus_gpa": 45.422, "electronic_dielectric_constant": 4.149, "hse06_gap_between_levels_at_gamma_ev": 2.337, "failures": [], "structure_from_the_learned_potential": {"cubic_cell_side_angstrom": 10.898, "positions_angstrom": {"Ga": [[10.568, 2.592, 3.493], [3.455, 0.318, 2.25], [1.416, 9.763, 0.799], [8.462, 6.552, 6.032], [5.989, 8.255, 7.122], [7.404, 10.701, 5.32], [3.704, 5.604, 3.412], [6.344, 10.12, 2.192], [4.954, 3.902, 7.56], [5.081, 0.735, 7.546], [10.793, 4.745, 8.271]], "In": [[2.092, 2.02, 8.533], [5.116, 1.407, 10.566], [2.083, 0.434, 5.408], [9.786, 6.505, 3.318], [10.302, 10.42, 9.155], [9.801, 9.875, 3.944], [1.145, 4.361, 5.623], [6.037, 6.05, 9.362], [9.133, 7.218, 8.817]], "O": [[5.223, 5.027, 0.075], [6.687, 9.029, 5.483], [0.035, 8.299, 2.948], [4.529, 5.645, 7.811], [5.927, 8.384, 2.688], [4.952, 9.818, 7.334], [4.804, 7.387, 5.91], [6.885, 2.2, 0.825], [9.464, 7.815, 5.123], [0.601, 1.126, 9.629], [0.525, 2.18, 5.075], [0.327, 8.157, 0.323], [2.625, 7.981, 7.966], [5.115, 10.754, 3.651], [3.095, 1.471, 3.741], [9.285, 3.829, 9.3], [1.62, 5.326, 7.425], [3.703, 1.522, 6.458], [0.39, 3.162, 7.44], [10.563, 10.547, 0.513], [8.468, 7.709, 2.12], [8.766, 9.045, 9.779], [2.829, 6.198, 10.13], [7.924, 5.523, 4.612], [3.845, 3.145, 8.877], [7.858, 10.441, 1.052], [3.501, 7.424, 3.492], [8.702, 2.765, 3.539], [9.183, 0.005, 5.753], [6.273, 1.032, 6.01], [1.492, 7.144, 5.449], [3.188, 9.554, 5.077], [10.193, 0.787, 2.814], [3.115, 4.968, 5.081], [7.748, 10.768, 3.485], [5.544, 3.506, 5.817], [9.095, 1.048, 8.259], [1.018, 0.569, 7.215], [4.218, 2.821, 0.942], [7.433, 7.145, 7.447], [2.813, 5.069, 1.898], [3.848, 0.414, 9.091], [6.3, 1.455, 8.794], [4.935, 10.803, 1.108], [10.765, 5.981, 9.638], [7.622, 4.842, 1.677], [10.868, 4.731, 3.986], [2.354, 9.673, 2.41], [10.882, 8.506, 8.274], [5.502, 8.055, 9.042], [9.588, 2.615, 0.773], [2.453, 9.053, 10.304], [2.227, 0.665, 0.846], [1.581, 3.398, 10.395], [6.612, 4.174, 8.388], [0.981, 2.858, 2.268], [9.739, 5.863, 7.164], [7.974, 6.202, 10.233], [10.309, 5.559, 1.466], [5.457, 5.305, 2.988], [6.122, 2.675, 3.456], [8.522, 2.919, 6.427], [0.661, 9.795, 5.059]], "Sn": [[3.26, 4.425, 10.831], [7.891, 2.668, 8.407], [1.824, 8.474, 3.937], [4.893, 8.752, 4.387], [4.835, 1.751, 4.715], [5.888, 3.814, 1.653], [3.106, 6.492, 6.637], [9.038, 4.685, 0.246], [1.365, 7.378, 9.621], [8.415, 1.353, 1.934], [9.327, 8.903, 0.792], [0.641, 1.884, 0.567], [3.872, 9.239, 8.961], [10.209, 1.559, 6.628], [7.384, 3.615, 4.84]], "Zn": [[6.786, 6.655, 2.336], [0.176, 8.253, 6.372], [0.991, 4.776, 2.098]]}}, "structure_relaxed_by_dft": {"cubic_cell_side_angstrom": 10.884, "positions_angstrom": {"Ga": [[10.558, 2.582, 3.488], [3.449, 0.347, 2.246], [1.409, 9.765, 0.805], [8.461, 6.543, 6.028], [5.983, 8.243, 7.122], [7.389, 10.697, 5.313], [3.702, 5.589, 3.414], [6.327, 10.102, 2.18], [4.947, 3.906, 7.556], [5.063, 0.735, 7.538], [10.797, 4.72, 8.287]], "In": [[2.101, 2.002, 8.497], [5.114, 1.402, 10.555], [2.066, 0.438, 5.389], [9.762, 6.492, 3.309], [10.313, 10.407, 9.117], [9.774, 9.842, 3.93], [1.132, 4.369, 5.626], [6.042, 6.05, 9.361], [9.135, 7.211, 8.804]], "O": [[5.228, 4.999, 0.069], [6.677, 9.019, 5.481], [0.043, 8.267, 2.93], [4.529, 5.654, 7.818], [5.922, 8.364, 2.695], [4.925, 9.801, 7.324], [4.801, 7.369, 5.9], [6.883, 2.197, 0.817], [9.445, 7.821, 5.11], [0.622, 1.119, 9.606], [0.534, 2.176, 5.074], [0.311, 8.159, 0.301], [2.633, 7.971, 7.973], [5.087, 10.748, 3.648], [3.077, 1.502, 3.74], [9.274, 3.822, 9.292], [1.63, 5.312, 7.438], [3.673, 1.541, 6.467], [0.403, 3.137, 7.436], [10.539, 10.549, 0.51], [8.455, 7.712, 2.102], [8.747, 9.051, 9.733], [2.84, 6.195, 10.143], [7.928, 5.52, 4.593], [3.836, 3.148, 8.883], [7.841, 10.429, 1.035], [3.492, 7.417, 3.48], [8.686, 2.761, 3.526], [9.17, 0.009, 5.744], [6.249, 1.042, 6.002], [1.491, 7.129, 5.447], [3.178, 9.541, 5.087], [10.176, 0.765, 2.821], [3.108, 4.944, 5.084], [7.722, 10.763, 3.471], [5.535, 3.521, 5.804], [9.088, 1.049, 8.253], [0.997, 0.526, 7.204], [4.208, 2.798, 0.96], [7.425, 7.125, 7.45], [2.821, 5.047, 1.891], [3.826, 0.42, 9.087], [6.294, 1.444, 8.786], [4.921, 10.776, 1.09], [10.758, 5.978, 9.641], [7.619, 4.835, 1.674], [10.855, 4.719, 3.979], [2.339, 9.687, 2.425], [10.883, 8.498, 8.258], [5.506, 8.059, 9.063], [9.581, 2.617, 0.774], [2.473, 9.028, 10.324], [2.233, 0.68, 0.827], [1.555, 3.421, 10.366], [6.61, 4.169, 8.388], [0.989, 2.84, 2.26], [9.747, 5.847, 7.154], [7.976, 6.21, 10.232], [10.305, 5.555, 1.469], [5.461, 5.285, 2.997], [6.108, 2.66, 3.445], [8.506, 2.915, 6.411], [0.651, 9.781, 5.039]], "Sn": [[3.26, 4.404, 10.808], [7.882, 2.66, 8.393], [1.819, 8.461, 3.931], [4.882, 8.745, 4.386], [4.815, 1.767, 4.714], [5.882, 3.803, 1.648], [3.105, 6.484, 6.635], [9.039, 4.685, 0.247], [1.378, 7.366, 9.618], [8.409, 1.347, 1.927], [9.299, 8.906, 0.762], [0.645, 1.893, 0.548], [3.875, 9.231, 8.973], [10.194, 1.553, 6.613], [7.371, 3.615, 4.819]], "Zn": [[6.775, 6.641, 2.316], [0.177, 8.256, 6.361], [0.999, 4.762, 2.11]]}}, "run_times": ["r²SCAN response to a field in our DFT code, 4 runs (98 to 101 atoms): 33 to 35 s each on one H100."]}